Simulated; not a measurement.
{"formula": "Zn2InO2(PO4)", "space_group": "C2/c", "property": "elastic stiffness", "method": {"name": "r²SCAN, from the stresses under small strains with the atoms relaxed, at 0 K", "program": "dft", "known_error": "In our tests of r²SCAN on semiconductors and insulators without moments, the bulk modulus was typically 6% from the measured one (167 crystals), and the shear modulus 4%, mostly too high (57)."}, "notes": ["The remaining notes are on the crystal's structure and ground state.", "The gap in r²SCAN is typically 20 to 30% too narrow, by our tests."], "caution": "Some of these results are doubtful; see the notes after them.", "values": {"bulk_modulus_GPa": null, "shear_modulus_GPa": null, "young_modulus_GPa": null, "poisson_ratio": null, "elastically_stable": null, "elastic_constants_GPa": null, "density_g_per_cm3": 5.32}, "structure": {"cell": {"a": 11.473, "b": 6.41, "c": 6.545, "beta": 105.05}, "sites": [["Zn", "8f", 0.2326, 0.0837, 0.1397], ["In", "4e", 0, 0.8083, 0.25], ["P", "4e", 0, 0.3308, 0.25], ["O", "8f", 0.039, 0.1817, 0.0942], ["O", "8f", 0.1018, 0.4732, 0.3688], ["O", "8f", 0.1861, 0.1319, 0.8147]], "relaxed_in": "r²SCAN", "starting_structure": "a calculated one from the Alexandria database"}, "ground_state": {"method": "r²SCAN", "program": "dft", "energy_above_hull_meV_per_atom": 36, "magnetic_order": "none"}, "notes_on_the_results": {"notes": ["A strain of about 1% moves atoms by up to 0.67 Å, and that cell ends about 20 meV per atom below the relaxed crystal. So the crystal is unstable, or only a small barrier keeps it from a lower structure, and there are no reliable elastic constants. Atoms of the site O2, counting that element's sites in the structure's order, move furthest, one of them roughly along [111], under the strain ε₂ = +1%, ε₄ = −1.5% (x along a and y in the plane of a and b).", "A linear fit to the stresses all the same gives, in GPa, C₁₁ = 206, C₁₂ = 111, C₁₃ = 87.6, C₂₂ = 250, C₂₃ = 89.4, C₃₃ = 166, C₄₄ = 1.3, C₅₅ = 56.0, C₆₆ = −39.6, C₁₅ = −3.0, C₂₅ = 2.4, C₃₅ = −18.6, C₄₆ = 77.0 (atoms relaxed under strains of about 1%, x along a and y in the plane of a and b). By those the crystal would be mechanically unstable, but such a fit can't show that it is. These numbers may be far off, and don't count as results.", "That fit includes the lower structure's stress, so its numbers aren't this crystal's."]}, "run_times": {"this_property": ["r²SCAN relaxation in a fixed cell for the elastic constants, 8 runs (20 atoms, 96 k-points): from 18 s (6 steps) to 54 s (9 steps) on 16 vCPUs, summing to 4.3 min."]}}